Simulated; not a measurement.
{"formula": "Mn3S4", "space_group": "Fd-3m", "property": "band gap", "method": {"name": "HSE06, without phonons or spin–orbit coupling", "program": "dft", "known_error": "In our tests HSE06 and r²SCAN disagreed on which magnets are half-metals, as on Co₂MnSi and Co₂FeSi, and we have no test of one spin's gap against measurement."}, "notes": ["HSE06 exaggerates a metal's splitting of the spins, and can make a half-metal of one that really has no such gap, or no moments.", "The calculation keeps the crystal's symmetry, so it could miss a gap that needs orbitals or charges to order, or atoms to pair.", "The remaining notes are on the crystal's structure and ground state.", "Without a U, r²SCAN can turn an insulating sulfide or selenide with moments into a metal, as r²SCAN did GaV₄S₈ in our tests, though most such metals had no gap in HSE06 either.", "r²SCAN can give a metal moments that are too large, or that the real one lacks, and can choose the wrong order.", "r²SCAN's large moments on Mn made several metals' volumes over 5% too large in our tests."], "caution": "The crystal's structure or ground state is in some doubt; see the notes after the results.", "structure": {"origin_choice": 2, "cell": {"a": 10.192}, "sites": [["Mn", "8a", 0.125, 0.125, 0.125], ["Mn", "16d", 0.5, 0.5, 0.5], ["S", "32e", 0.2591, 0.2591, 0.2591]], "relaxed_in": "r²SCAN", "starting_structure": "a calculated one from the Alexandria database"}, "values": {"band_gap_eV": 0.0, "gap_of_one_spin_eV": 2.7}, "ground_state": {"method": "r²SCAN", "program": "dft", "energy_above_hull_meV_per_atom": 31, "band_gap_eV": 0.0, "magnetic_order": "ferrimagnetic", "kind_of_order_is_decided_in_this_method": false}, "notes_on_the_results": {"notes": ["It is a half-metal in HSE06: the minority spin has a gap of 2.70 eV, with the Fermi level about 0.9 eV above the gap's lower edge.", "In r²SCAN it is a half-metal too.", "The remaining notes are on the crystal's structure and ground state.", "Another structure of this formula, one built by analogy with a form of V₃S₄, in space group P-1, lies 10 meV per atom below the crystal.", "The magnetic order is undecided, since the lowest states are too close to rank with confidence.", "The Mn ions lie on a symmetry axis and, by a rough count from the net moment, may have their d level partly filled, and no run started from a Jahn–Teller distortion that alternates from ion to ion. So r²SCAN could have missed a gap that needs such a distortion, or an order of the orbitals or charges.", "In its magnetic order, a distortion shifts atoms by up to 0.04 Å, which is averaged out in the structure that is given."]}, "run_times": {"this_property": ["HSE06 single point with band energies (14 atoms, 4×4×4 k-mesh, bands at 3 k-points, spin-polarised): 50 s on 16 vCPUs (AMD EPYC).", "HSE06 single point with band energies (14 atoms, 4×4×4 k-mesh, bands at 3 k-points, spin-polarised): 46 s on 32 vCPUs (Intel Xeon).", "PBEsol+U single point, 2 runs (14 atoms, 2×2×2 k-mesh, spin-polarised): 7 to 11 s each on 4 vCPUs (Intel Xeon).", "PBEsol+U search for the lowest filling of the orbitals (14 atoms, 2×2×2 k-mesh, spin-polarised, light settings): 6 s on 4 vCPUs (Intel Xeon).", "Together these used 39 vCPU-minutes."]}}